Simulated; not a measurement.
{"formula": "Cs2O2", "space_group": "Immm", "property": "self-trapping of a carrier as a small polaron", "of": {"carrier": "electron"}, "method": {"name": "r²SCAN+rVV10 supercell at one k-point, searched from several distortions in PBEsol, with the carrier's self-interaction avoided by taking its energy from an orbital of the distorted, neutral cell and its forces from a run with a twentieth of it, and corrected for the cell's size", "program": "VASP 6.6.1, with our DFT code for the permittivities, and pydefect 0.10.1 for the correction", "known_error": "In 34 cases in oxides and halides, of which only three were free holes, it agreed with measurement on whether a carrier traps itself."}, "notes": ["The remaining notes are on the crystal's structure and ground state.", "The gap in r²SCAN+rVV10 is typically 20 to 30% too narrow, by our tests."], "caution": "Some of these results are doubtful; see the notes after them.", "structure": {"cell": {"a": 4.258, "b": 6.384, "c": 7.483}, "sites": [["Cs", "4i", 0, 0, 0.2517], ["O", "4g", 0, 0.383, 0]], "relaxed_in": "r²SCAN+rVV10", "starting_structure": "a measured one from the Crystallography Open Database"}, "values": {"trapping_energy_eV": null}, "ground_state": {"method": "r²SCAN+rVV10", "program": "our DFT code", "energy_above_hull_meV_per_atom": 0, "magnetic_order": "none"}, "notes_on_the_results": {"notes": ["The supercell has 48 atoms, and its images lie 9.8 Å apart. In that cell, at one mean-value k-point, away from Γ, VASP relaxed two starting distortions with PBEsol, and then with r²SCAN+rVV10 the two lowest that stayed localised. In r²SCAN+rVV10, at that k-point, the undistorted cell's lowest empty orbital is 88% on Cs and 12% on O, counting only what lies within spheres about the atoms, which would miss much of it if it is s-like. The electron's level is the energy of the lowest empty orbital of the distorted, neutral cell.", "Self-trapping energy: not settled, since from one starting structure its level reached the other band edge, which a semilocal gap puts too near, and the method can't follow it there.", "In the lowest localised structure that was reached in r²SCAN+rVV10, by a relaxation that didn't finish, the electron gains 1.21 eV over a free one at the conduction-band bottom, and its level lies 2.55 eV below that edge. That energy includes anything that the crystal would gain by the same distortion without the electron. These numbers, and the structure below, are only for information and may be wrong.", "The carrier is shared by two O that were already bonded, and hold 44% of its orbital each. Their bond lengthens from 1.51 to 1.98 Å. The first O's 6 bonds to Cs, of 2.93 to 3.08 Å, shorten by between 0.01 and 0.15 Å.", "These energies already include pydefect's correction for the cell's small size, mostly for the ions' polarisation beyond it. It lowers the electron's energy by 0.24 eV and deepens its level by 0.49 eV, but those parts depend on the supercell. The correction uses a high-frequency permittivity of 3.0 to 3.1 by axis, and a static permittivity of 6.7 to 7.4 by axis."]}, "run_times": {"this_property": ["Our DFT code, r²SCAN single point, 2 runs (4 atoms): 4 s (96 k-points) and 6 s (360 k-points) on 4 vCPUs (AMD EPYC).", "Our DFT code, r²SCAN single point with band energies, 3 runs (4 atoms, 96 k-points): from 4 s (bands at 15 k-points) to 7 s (bands at 126 k-points) on 4 vCPUs (AMD EPYC), summing to 15 s.", "Our DFT code, r²SCAN DFPT Γ-point phonons, permittivity and Born charges with their ground state (4 atoms, 160 k-points, further k-points of its own for the field's response): 28 s on 4 vCPUs (Intel Xeon 6975P-C).", "pydefect, finite-size charge corrections, 4 runs: 2 to 4 s each on 4 vCPUs (AMD EPYC), summing to 12 s."]}}